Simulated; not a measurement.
{"formula": "V4CrGa4", "space_group": "I4/mmm", "property": "Bader charges", "method": {"name": "r²SCAN, with Bader's analysis of the density", "program": "our DFT code", "known_error": "In our tests on over 100 crystals, our DFT code's and VASP's mean charges of an element differed by 0.01 e in the median, and by about 0.3 e at most, in perchlorates, where our DFT code's match a calculation with all the electrons."}, "notes": ["A Bader charge is not an oxidation state: in a salt it's usually smaller, and in an alloy it also counts how the atoms share the space.", "Our own script averages the atoms' charges, and gives any maximum of the density on a bond between two like atoms of a non-metal or metalloid to those atoms.", "Electrons between the atoms, as in an electride, count as an atom's unless the density has a maximum there.", "The remaining notes are on the crystal's structure and ground state.", "r²SCAN puts the magnetic metals Cr, Fe and Co too low in energy beside many of their compounds, so one that has been made can seem unstable, most of all where that element is among its competing phases.", "r²SCAN can give a metal moments that are too large, or that the real one lacks, and can choose the wrong order."], "caution": "The crystal's structure or ground state is in some doubt; see the notes after the results.", "structure": {"cell": {"a": 8.779, "c": 3.26}, "sites": [["V", "8i", 0.3381, 0, 0], ["Cr", "2a", 0, 0, 0], ["Ga", "8h", 0.3322, 0.3322, 0]], "relaxed_in": "r²SCAN", "starting_structure": "a calculated one from the Alexandria database"}, "values": {"mean_charges_e": {"V": 0.44, "Cr": 0.31, "Ga": -0.51}, "mean_basin_volumes_Å3": {"V": 12.3, "Cr": 12.9, "Ga": 15.9}}, "ground_state": {"method": "r²SCAN", "program": "our DFT code", "energy_above_hull_meV_per_atom": 85, "magnetic_order": "antiferromagnetic"}, "notes_on_the_results": {"notes": ["The remaining notes are on the crystal's structure and ground state.", "In its magnetic order, a distortion strains the crystal by up to 0.7% and shifts atoms by up to 0.04 Å, which is averaged out in the structure that is given."]}, "run_times": {"this_property": ["Our DFT code, r²SCAN single point with Bader charges (18 atoms, 384 k-points, spin-polarised): 3.2 min on 16 vCPUs (Intel Xeon)."]}}